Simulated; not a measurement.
{"series": "the vacancy at site 52 in a stack of HfO₂/SiO₂ on Si(001), and in stacks of the same bonding, by the high-κ layer's share of Zr", "what_changes": "the high-κ layer's share of Zr", "about": "These values are gathered from the members' own records, and the series may have further members that aren't given here. A pair of members is compared in the methods that have both. The methods disagree on it if two put it in opposite orders, each by more than any stated margin, and it's otherwise too close to tell if one is within that margin. Signs are counted likewise. A percentage is null where the mean size is within the margin. Agreement between methods doesn't show that they're right.", "quantities": [{"quantity": "the level +2/+1, in eV over the valence edge that each member names", "methods_and_checks": ["Plane-wave PAW DFT, with waves that fade out about a cutoff of 510 eV and end at 561, the one k-point (¼, ¼, ¼) and 0.01 eV of Gaussian smearing. The meta-GGA r²SCAN and the screened hybrid HSE06 each relaxed all the atoms, at a fixed lattice. Each cell is a periodic stack of 200 to 350 atoms or so, and a charge's images are corrected for in a model of layered dielectrics. Each charge has the lowest form that a search found near that site with the charge kept at the defect. Where a level lies outside the stack's gap, one of its charges is only metastable, and may lie several eV over a form that gives its carrier to the bands. A layer's band edges are calculated apart, in the same functional on a k-mesh, and lined up by the potential at its inner atoms. They are the bulk material's, and lack a thin layer's confinement, though a monolayer's are those of the lone sheet. A crystal's have r²SCAN's shift from spin–orbit coupling, which nothing else has, and a glass's lie in the tails of its bands. Against 10 measured levels of dangling bonds at Si and SiC under SiO₂, HSE06 was 0.58 eV off on average (28% of the gap). That failed our check, as it did no better between like cases than predicting no change. On Si its +1/0 levels were on average 0.31 eV too low (28%), and its 0/−1 levels 0.13 eV too high (12%). On SiC those of a C adatom over a second-layer C, which may not be the measured centre, were 2.01 eV too high (62%). Against 46 measured levels of main-group defects in bulk crystals, placed in the middle of such stacks' channels, HSE06 gave a value for 43, and was 0.13 eV off on average (7% of the gap). That missed our marks, but beat predicting no change between like cases. Against 24 measured levels of transition metals placed likewise, HSE06 was 0.18 eV off on average (13% of the gap). That passed our check. Against 9 measured levels in insulators, which are less surely assigned, HSE06 gave a value for 7, and was 0.54 eV off on average (8% of the insulator's calculated gap), mostly too low. That missed our marks, but beat predicting no change between like cases. Against 36 measured valence offsets at insulators, HSE06 was 0.73 eV off on average (36% of their size), mostly too low. That missed our marks, but beat predicting no change between like cases. HSE06's isotropic hyperfine couplings were a median of 22% from 9 measured ones. That missed our marks, but beat predicting no change between like cases."], "members": [{"member": "0%: a vacancy of Si, 7.2 Å into the Si from interface 1, the upper (001) face of Si under SiO₂ (at Si52, which was bonded to four Si), from the valence edge of Si", "note": "In r²SCAN charge +2 lies 0.14 eV lower, by its relaxation alone, once the defect has moved to a site nearby, which isn't counted here. In r²SCAN charge +1 lies 0.13 eV lower, by its relaxation alone, once the defect has moved to a site nearby, which isn't counted here. In r²SCAN charge 0 lies 0.10 eV lower, by its relaxation alone, once the defect has moved to a site nearby, which isn't counted here. In HSE06's charge −1 a neighbouring Si has moved into the vacant site and left its own, which makes another defect. So a level between such a charge and another joins two different defects.", "HSE06": -0.12, "HISS": -0.03, "r²SCAN": -0.3}, {"member": "48%: a vacancy of Si, 7.2 Å into the Si from interface 1, the upper (001) face of Si under SiO₂ (at Si52, which was bonded to four Si), from the valence edge of Si", "note": "In r²SCAN charge +2 lies 0.14 eV lower, by its relaxation alone, once the defect has moved to a site nearby, which isn't counted here. In r²SCAN charge +1 lies 0.12 eV lower, by its relaxation alone, once the defect has moved to a site nearby, which isn't counted here. In r²SCAN charge 0 lies 0.11 eV lower, by its relaxation alone, once the defect has moved to a site nearby, which isn't counted here. In HSE06's charge −1 a neighbouring Si has moved into the vacant site and left its own, which makes another defect. So a level between such a charge and another joins two different defects.", "HSE06": -0.11, "HISS": -0.02, "TASK": -0.41, "r²SCAN": -0.29}, {"member": "100%: a vacancy of Si, 7.2 Å into the Si from interface 1, the upper (001) face of Si under SiO₂ (at Si52, which was bonded to four Si), from the valence edge of Si", "note": "In r²SCAN charge +2 lies 0.14 eV lower, by its relaxation alone, once the defect has moved to a site nearby, which isn't counted here. In r²SCAN charge +1 lies 0.13 eV lower, by its relaxation alone, once the defect has moved to a site nearby, which isn't counted here. In r²SCAN charge 0 lies 0.11 eV lower, by its relaxation alone, once the defect has moved to a site nearby, which isn't counted here. In HSE06's charge −1 a neighbouring Si has moved into the vacant site and left its own, which makes another defect. So a level between such a charge and another joins two different defects. A cell of twice the area moves HSE06's energy of charge −2 by +0.15 eV, so the values aren't converged to better than that.", "HSE06": -0.1, "HISS": -0.01, "TASK": -0.4, "r²SCAN": -0.29}]}, {"quantity": "the level +1/0, in eV over the valence edge that each member names", "methods_and_checks": ["Plane-wave PAW DFT, with waves that fade out about a cutoff of 510 eV and end at 561, the one k-point (¼, ¼, ¼) and 0.01 eV of Gaussian smearing. The meta-GGA r²SCAN and the screened hybrid HSE06 each relaxed all the atoms, at a fixed lattice. Each cell is a periodic stack of 200 to 350 atoms or so, and a charge's images are corrected for in a model of layered dielectrics. Each charge has the lowest form that a search found near that site with the charge kept at the defect. Where a level lies outside the stack's gap, one of its charges is only metastable, and may lie several eV over a form that gives its carrier to the bands. A layer's band edges are calculated apart, in the same functional on a k-mesh, and lined up by the potential at its inner atoms. They are the bulk material's, and lack a thin layer's confinement, though a monolayer's are those of the lone sheet. A crystal's have r²SCAN's shift from spin–orbit coupling, which nothing else has, and a glass's lie in the tails of its bands. Against 10 measured levels of dangling bonds at Si and SiC under SiO₂, HSE06 was 0.58 eV off on average (28% of the gap). That failed our check, as it did no better between like cases than predicting no change. On Si its +1/0 levels were on average 0.31 eV too low (28%), and its 0/−1 levels 0.13 eV too high (12%). On SiC those of a C adatom over a second-layer C, which may not be the measured centre, were 2.01 eV too high (62%). Against 46 measured levels of main-group defects in bulk crystals, placed in the middle of such stacks' channels, HSE06 gave a value for 43, and was 0.13 eV off on average (7% of the gap). That missed our marks, but beat predicting no change between like cases. Against 24 measured levels of transition metals placed likewise, HSE06 was 0.18 eV off on average (13% of the gap). That passed our check. Against 9 measured levels in insulators, which are less surely assigned, HSE06 gave a value for 7, and was 0.54 eV off on average (8% of the insulator's calculated gap), mostly too low. That missed our marks, but beat predicting no change between like cases. Against 36 measured valence offsets at insulators, HSE06 was 0.73 eV off on average (36% of their size), mostly too low. That missed our marks, but beat predicting no change between like cases. HSE06's isotropic hyperfine couplings were a median of 22% from 9 measured ones. That missed our marks, but beat predicting no change between like cases."], "members": [{"member": "0%: a vacancy of Si, 7.2 Å into the Si from interface 1, the upper (001) face of Si under SiO₂ (at Si52, which was bonded to four Si), from the valence edge of Si", "note": "In r²SCAN charge +2 lies 0.14 eV lower, by its relaxation alone, once the defect has moved to a site nearby, which isn't counted here. In r²SCAN charge +1 lies 0.13 eV lower, by its relaxation alone, once the defect has moved to a site nearby, which isn't counted here. In r²SCAN charge 0 lies 0.10 eV lower, by its relaxation alone, once the defect has moved to a site nearby, which isn't counted here. In HSE06's charge −1 a neighbouring Si has moved into the vacant site and left its own, which makes another defect. So a level between such a charge and another joins two different defects.", "TASK": 0.02, "r²SCAN": 0.09}, {"member": "48%: a vacancy of Si, 7.2 Å into the Si from interface 1, the upper (001) face of Si under SiO₂ (at Si52, which was bonded to four Si), from the valence edge of Si", "note": "In r²SCAN charge +2 lies 0.14 eV lower, by its relaxation alone, once the defect has moved to a site nearby, which isn't counted here. In r²SCAN charge +1 lies 0.12 eV lower, by its relaxation alone, once the defect has moved to a site nearby, which isn't counted here. In r²SCAN charge 0 lies 0.11 eV lower, by its relaxation alone, once the defect has moved to a site nearby, which isn't counted here. In HSE06's charge −1 a neighbouring Si has moved into the vacant site and left its own, which makes another defect. So a level between such a charge and another joins two different defects.", "TASK": 0.02, "r²SCAN": 0.09}, {"member": "100%: a vacancy of Si, 7.2 Å into the Si from interface 1, the upper (001) face of Si under SiO₂ (at Si52, which was bonded to four Si), from the valence edge of Si", "note": "In r²SCAN charge +2 lies 0.14 eV lower, by its relaxation alone, once the defect has moved to a site nearby, which isn't counted here. In r²SCAN charge +1 lies 0.13 eV lower, by its relaxation alone, once the defect has moved to a site nearby, which isn't counted here. In r²SCAN charge 0 lies 0.11 eV lower, by its relaxation alone, once the defect has moved to a site nearby, which isn't counted here. In HSE06's charge −1 a neighbouring Si has moved into the vacant site and left its own, which makes another defect. So a level between such a charge and another joins two different defects. A cell of twice the area moves HSE06's energy of charge −2 by +0.15 eV, so the values aren't converged to better than that.", "TASK": 0.02, "r²SCAN": 0.09}]}, {"quantity": "the level 0/−1, in eV over the valence edge that each member names", "methods_and_checks": ["Plane-wave PAW DFT, with waves that fade out about a cutoff of 510 eV and end at 561, the one k-point (¼, ¼, ¼) and 0.01 eV of Gaussian smearing. The meta-GGA r²SCAN and the screened hybrid HSE06 each relaxed all the atoms, at a fixed lattice. Each cell is a periodic stack of 200 to 350 atoms or so, and a charge's images are corrected for in a model of layered dielectrics. Each charge has the lowest form that a search found near that site with the charge kept at the defect. Where a level lies outside the stack's gap, one of its charges is only metastable, and may lie several eV over a form that gives its carrier to the bands. A layer's band edges are calculated apart, in the same functional on a k-mesh, and lined up by the potential at its inner atoms. They are the bulk material's, and lack a thin layer's confinement, though a monolayer's are those of the lone sheet. A crystal's have r²SCAN's shift from spin–orbit coupling, which nothing else has, and a glass's lie in the tails of its bands. Against 10 measured levels of dangling bonds at Si and SiC under SiO₂, HSE06 was 0.58 eV off on average (28% of the gap). That failed our check, as it did no better between like cases than predicting no change. On Si its +1/0 levels were on average 0.31 eV too low (28%), and its 0/−1 levels 0.13 eV too high (12%). On SiC those of a C adatom over a second-layer C, which may not be the measured centre, were 2.01 eV too high (62%). Against 46 measured levels of main-group defects in bulk crystals, placed in the middle of such stacks' channels, HSE06 gave a value for 43, and was 0.13 eV off on average (7% of the gap). That missed our marks, but beat predicting no change between like cases. Against 24 measured levels of transition metals placed likewise, HSE06 was 0.18 eV off on average (13% of the gap). That passed our check. Against 9 measured levels in insulators, which are less surely assigned, HSE06 gave a value for 7, and was 0.54 eV off on average (8% of the insulator's calculated gap), mostly too low. That missed our marks, but beat predicting no change between like cases. Against 36 measured valence offsets at insulators, HSE06 was 0.73 eV off on average (36% of their size), mostly too low. That missed our marks, but beat predicting no change between like cases. HSE06's isotropic hyperfine couplings were a median of 22% from 9 measured ones. That missed our marks, but beat predicting no change between like cases."], "members": [{"member": "0%: a vacancy of Si, 7.2 Å into the Si from interface 1, the upper (001) face of Si under SiO₂ (at Si52, which was bonded to four Si), from the valence edge of Si", "note": "In r²SCAN charge +2 lies 0.14 eV lower, by its relaxation alone, once the defect has moved to a site nearby, which isn't counted here. In r²SCAN charge +1 lies 0.13 eV lower, by its relaxation alone, once the defect has moved to a site nearby, which isn't counted here. In r²SCAN charge 0 lies 0.10 eV lower, by its relaxation alone, once the defect has moved to a site nearby, which isn't counted here. In HSE06's charge −1 a neighbouring Si has moved into the vacant site and left its own, which makes another defect. So a level between such a charge and another joins two different defects.", "HSE06": 0.52, "HISS": 0.69, "TASK": 0.38, "r²SCAN": 0.36}, {"member": "48%: a vacancy of Si, 7.2 Å into the Si from interface 1, the upper (001) face of Si under SiO₂ (at Si52, which was bonded to four Si), from the valence edge of Si", "note": "In r²SCAN charge +2 lies 0.14 eV lower, by its relaxation alone, once the defect has moved to a site nearby, which isn't counted here. In r²SCAN charge +1 lies 0.12 eV lower, by its relaxation alone, once the defect has moved to a site nearby, which isn't counted here. In r²SCAN charge 0 lies 0.11 eV lower, by its relaxation alone, once the defect has moved to a site nearby, which isn't counted here. In HSE06's charge −1 a neighbouring Si has moved into the vacant site and left its own, which makes another defect. So a level between such a charge and another joins two different defects.", "HSE06": 0.52, "HISS": 0.69, "TASK": 0.39, "r²SCAN": 0.36}, {"member": "100%: a vacancy of Si, 7.2 Å into the Si from interface 1, the upper (001) face of Si under SiO₂ (at Si52, which was bonded to four Si), from the valence edge of Si", "note": "In r²SCAN charge +2 lies 0.14 eV lower, by its relaxation alone, once the defect has moved to a site nearby, which isn't counted here. In r²SCAN charge +1 lies 0.13 eV lower, by its relaxation alone, once the defect has moved to a site nearby, which isn't counted here. In r²SCAN charge 0 lies 0.11 eV lower, by its relaxation alone, once the defect has moved to a site nearby, which isn't counted here. In HSE06's charge −1 a neighbouring Si has moved into the vacant site and left its own, which makes another defect. So a level between such a charge and another joins two different defects. A cell of twice the area moves HSE06's energy of charge −2 by +0.15 eV, so the values aren't converged to better than that.", "HSE06": 0.52, "HISS": 0.68, "TASK": 0.4, "r²SCAN": 0.36}], "agreement": {"margin": 0.05, "HISS against HSE06": {"on_each_member's_sign": {"agree": 3, "disagree": 0}, "on_each_pair's_order": {"agree": 0, "disagree": 0, "too_close_to_tell": 3}, "mean_difference": 0.167, "mean_absolute_difference_as_percent_of_the_mean_size": 32.1, "mean_absolute_difference_in_changes_between_members_as_percent_of_their_mean_size": null}, "TASK against HSE06": {"on_each_member's_sign": {"agree": 3, "disagree": 0}, "on_each_pair's_order": {"agree": 0, "disagree": 0, "too_close_to_tell": 3}, "mean_difference": -0.13, "mean_absolute_difference_as_percent_of_the_mean_size": 25.0, "mean_absolute_difference_in_changes_between_members_as_percent_of_their_mean_size": null}, "r²SCAN against HSE06": {"on_each_member's_sign": {"agree": 3, "disagree": 0}, "on_each_pair's_order": {"agree": 0, "disagree": 0, "too_close_to_tell": 3}, "mean_difference": -0.16, "mean_absolute_difference_as_percent_of_the_mean_size": 30.8, "mean_absolute_difference_in_changes_between_members_as_percent_of_their_mean_size": null}}}, {"quantity": "the level −1/−2, in eV over the valence edge that each member names", "methods_and_checks": ["Plane-wave PAW DFT, with waves that fade out about a cutoff of 510 eV and end at 561, the one k-point (¼, ¼, ¼) and 0.01 eV of Gaussian smearing. The meta-GGA r²SCAN and the screened hybrid HSE06 each relaxed all the atoms, at a fixed lattice. Each cell is a periodic stack of 200 to 350 atoms or so, and a charge's images are corrected for in a model of layered dielectrics. Each charge has the lowest form that a search found near that site with the charge kept at the defect. Where a level lies outside the stack's gap, one of its charges is only metastable, and may lie several eV over a form that gives its carrier to the bands. A layer's band edges are calculated apart, in the same functional on a k-mesh, and lined up by the potential at its inner atoms. They are the bulk material's, and lack a thin layer's confinement, though a monolayer's are those of the lone sheet. A crystal's have r²SCAN's shift from spin–orbit coupling, which nothing else has, and a glass's lie in the tails of its bands. Against 10 measured levels of dangling bonds at Si and SiC under SiO₂, HSE06 was 0.58 eV off on average (28% of the gap). That failed our check, as it did no better between like cases than predicting no change. On Si its +1/0 levels were on average 0.31 eV too low (28%), and its 0/−1 levels 0.13 eV too high (12%). On SiC those of a C adatom over a second-layer C, which may not be the measured centre, were 2.01 eV too high (62%). Against 46 measured levels of main-group defects in bulk crystals, placed in the middle of such stacks' channels, HSE06 gave a value for 43, and was 0.13 eV off on average (7% of the gap). That missed our marks, but beat predicting no change between like cases. Against 24 measured levels of transition metals placed likewise, HSE06 was 0.18 eV off on average (13% of the gap). That passed our check. Against 9 measured levels in insulators, which are less surely assigned, HSE06 gave a value for 7, and was 0.54 eV off on average (8% of the insulator's calculated gap), mostly too low. That missed our marks, but beat predicting no change between like cases. Against 36 measured valence offsets at insulators, HSE06 was 0.73 eV off on average (36% of their size), mostly too low. That missed our marks, but beat predicting no change between like cases. HSE06's isotropic hyperfine couplings were a median of 22% from 9 measured ones. That missed our marks, but beat predicting no change between like cases."], "members": [{"member": "0%: a vacancy of Si, 7.2 Å into the Si from interface 1, the upper (001) face of Si under SiO₂ (at Si52, which was bonded to four Si), from the valence edge of Si", "note": "In r²SCAN charge +2 lies 0.14 eV lower, by its relaxation alone, once the defect has moved to a site nearby, which isn't counted here. In r²SCAN charge +1 lies 0.13 eV lower, by its relaxation alone, once the defect has moved to a site nearby, which isn't counted here. In r²SCAN charge 0 lies 0.10 eV lower, by its relaxation alone, once the defect has moved to a site nearby, which isn't counted here. In HSE06's charge −1 a neighbouring Si has moved into the vacant site and left its own, which makes another defect. So a level between such a charge and another joins two different defects.", "HSE06": 0.95, "HISS": 1.35, "TASK": 0.84, "r²SCAN": 0.72}, {"member": "48%: a vacancy of Si, 7.2 Å into the Si from interface 1, the upper (001) face of Si under SiO₂ (at Si52, which was bonded to four Si), from the valence edge of Si", "note": "In r²SCAN charge +2 lies 0.14 eV lower, by its relaxation alone, once the defect has moved to a site nearby, which isn't counted here. In r²SCAN charge +1 lies 0.12 eV lower, by its relaxation alone, once the defect has moved to a site nearby, which isn't counted here. In r²SCAN charge 0 lies 0.11 eV lower, by its relaxation alone, once the defect has moved to a site nearby, which isn't counted here. In HSE06's charge −1 a neighbouring Si has moved into the vacant site and left its own, which makes another defect. So a level between such a charge and another joins two different defects.", "HSE06": 0.94, "HISS": 1.34, "TASK": 0.84, "r²SCAN": 0.57}, {"member": "100%: a vacancy of Si, 7.2 Å into the Si from interface 1, the upper (001) face of Si under SiO₂ (at Si52, which was bonded to four Si), from the valence edge of Si", "note": "In r²SCAN charge +2 lies 0.14 eV lower, by its relaxation alone, once the defect has moved to a site nearby, which isn't counted here. In r²SCAN charge +1 lies 0.13 eV lower, by its relaxation alone, once the defect has moved to a site nearby, which isn't counted here. In r²SCAN charge 0 lies 0.11 eV lower, by its relaxation alone, once the defect has moved to a site nearby, which isn't counted here. In HSE06's charge −1 a neighbouring Si has moved into the vacant site and left its own, which makes another defect. So a level between such a charge and another joins two different defects. A cell of twice the area moves HSE06's energy of charge −2 by +0.15 eV, so the values aren't converged to better than that.", "HSE06": 0.94, "HISS": 1.33, "TASK": 0.83}]}, {"quantity": "the formation energy of charge +2, in eV, with atoms exchanged with their elements and the Fermi level at the valence edge that each member names", "methods_and_checks": ["Plane-wave PAW DFT, with waves that fade out about a cutoff of 510 eV and end at 561, the one k-point (¼, ¼, ¼) and 0.01 eV of Gaussian smearing. The meta-GGA r²SCAN and the screened hybrid HSE06 each relaxed all the atoms, at a fixed lattice. Each cell is a periodic stack of 200 to 350 atoms or so, and a charge's images are corrected for in a model of layered dielectrics. Each charge has the lowest form that a search found near that site with the charge kept at the defect. Where a level lies outside the stack's gap, one of its charges is only metastable, and may lie several eV over a form that gives its carrier to the bands. A layer's band edges are calculated apart, in the same functional on a k-mesh, and lined up by the potential at its inner atoms. They are the bulk material's, and lack a thin layer's confinement, though a monolayer's are those of the lone sheet. A crystal's have r²SCAN's shift from spin–orbit coupling, which nothing else has, and a glass's lie in the tails of its bands. Against 10 measured levels of dangling bonds at Si and SiC under SiO₂, HSE06 was 0.58 eV off on average (28% of the gap). That failed our check, as it did no better between like cases than predicting no change. On Si its +1/0 levels were on average 0.31 eV too low (28%), and its 0/−1 levels 0.13 eV too high (12%). On SiC those of a C adatom over a second-layer C, which may not be the measured centre, were 2.01 eV too high (62%). Against 46 measured levels of main-group defects in bulk crystals, placed in the middle of such stacks' channels, HSE06 gave a value for 43, and was 0.13 eV off on average (7% of the gap). That missed our marks, but beat predicting no change between like cases. Against 24 measured levels of transition metals placed likewise, HSE06 was 0.18 eV off on average (13% of the gap). That passed our check. Against 9 measured levels in insulators, which are less surely assigned, HSE06 gave a value for 7, and was 0.54 eV off on average (8% of the insulator's calculated gap), mostly too low. That missed our marks, but beat predicting no change between like cases. Against 36 measured valence offsets at insulators, HSE06 was 0.73 eV off on average (36% of their size), mostly too low. That missed our marks, but beat predicting no change between like cases. HSE06's isotropic hyperfine couplings were a median of 22% from 9 measured ones. That missed our marks, but beat predicting no change between like cases."], "members": [{"member": "0%: a vacancy of Si, 7.2 Å into the Si from interface 1, the upper (001) face of Si under SiO₂ (at Si52, which was bonded to four Si), from the valence edge of Si", "note": "In r²SCAN charge +2 lies 0.14 eV lower, by its relaxation alone, once the defect has moved to a site nearby, which isn't counted here. In r²SCAN charge +1 lies 0.13 eV lower, by its relaxation alone, once the defect has moved to a site nearby, which isn't counted here. In r²SCAN charge 0 lies 0.10 eV lower, by its relaxation alone, once the defect has moved to a site nearby, which isn't counted here. In HSE06's charge −1 a neighbouring Si has moved into the vacant site and left its own, which makes another defect. So a level between such a charge and another joins two different defects.", "HSE06": 4.09, "HISS": 4.25, "r²SCAN": 4.17}, {"member": "48%: a vacancy of Si, 7.2 Å into the Si from interface 1, the upper (001) face of Si under SiO₂ (at Si52, which was bonded to four Si), from the valence edge of Si", "note": "In r²SCAN charge +2 lies 0.14 eV lower, by its relaxation alone, once the defect has moved to a site nearby, which isn't counted here. In r²SCAN charge +1 lies 0.12 eV lower, by its relaxation alone, once the defect has moved to a site nearby, which isn't counted here. In r²SCAN charge 0 lies 0.11 eV lower, by its relaxation alone, once the defect has moved to a site nearby, which isn't counted here. In HSE06's charge −1 a neighbouring Si has moved into the vacant site and left its own, which makes another defect. So a level between such a charge and another joins two different defects.", "HSE06": 4.08, "HISS": 4.24, "r²SCAN": 4.16}, {"member": "100%: a vacancy of Si, 7.2 Å into the Si from interface 1, the upper (001) face of Si under SiO₂ (at Si52, which was bonded to four Si), from the valence edge of Si", "note": "In r²SCAN charge +2 lies 0.14 eV lower, by its relaxation alone, once the defect has moved to a site nearby, which isn't counted here. In r²SCAN charge +1 lies 0.13 eV lower, by its relaxation alone, once the defect has moved to a site nearby, which isn't counted here. In r²SCAN charge 0 lies 0.11 eV lower, by its relaxation alone, once the defect has moved to a site nearby, which isn't counted here. In HSE06's charge −1 a neighbouring Si has moved into the vacant site and left its own, which makes another defect. So a level between such a charge and another joins two different defects. A cell of twice the area moves HSE06's energy of charge −2 by +0.15 eV, so the values aren't converged to better than that.", "HSE06": 4.07, "HISS": 4.22, "r²SCAN": 4.15}], "agreement": {"margin": 0.05, "all methods": {"on_each_member's_sign": {"agree": 3, "disagree": 0}, "on_each_pair's_order": {"agree": 0, "disagree": 0, "too_close_to_tell": 3}}, "HISS against HSE06": {"on_each_member's_sign": {"agree": 3, "disagree": 0}, "on_each_pair's_order": {"agree": 0, "disagree": 0, "too_close_to_tell": 3}, "mean_difference": 0.157, "mean_absolute_difference_as_percent_of_the_mean_size": 3.8, "mean_absolute_difference_in_changes_between_members_as_percent_of_their_mean_size": null}, "r²SCAN against HSE06": {"on_each_member's_sign": {"agree": 3, "disagree": 0}, "on_each_pair's_order": {"agree": 0, "disagree": 0, "too_close_to_tell": 3}, "mean_difference": 0.08, "mean_absolute_difference_as_percent_of_the_mean_size": 2.0, "mean_absolute_difference_in_changes_between_members_as_percent_of_their_mean_size": null}}}, {"quantity": "the formation energy of charge +1, in eV, with atoms exchanged with their elements and the Fermi level at the valence edge that each member names", "methods_and_checks": ["Plane-wave PAW DFT, with waves that fade out about a cutoff of 510 eV and end at 561, the one k-point (¼, ¼, ¼) and 0.01 eV of Gaussian smearing. The meta-GGA r²SCAN and the screened hybrid HSE06 each relaxed all the atoms, at a fixed lattice. Each cell is a periodic stack of 200 to 350 atoms or so, and a charge's images are corrected for in a model of layered dielectrics. Each charge has the lowest form that a search found near that site with the charge kept at the defect. Where a level lies outside the stack's gap, one of its charges is only metastable, and may lie several eV over a form that gives its carrier to the bands. A layer's band edges are calculated apart, in the same functional on a k-mesh, and lined up by the potential at its inner atoms. They are the bulk material's, and lack a thin layer's confinement, though a monolayer's are those of the lone sheet. A crystal's have r²SCAN's shift from spin–orbit coupling, which nothing else has, and a glass's lie in the tails of its bands. Against 10 measured levels of dangling bonds at Si and SiC under SiO₂, HSE06 was 0.58 eV off on average (28% of the gap). That failed our check, as it did no better between like cases than predicting no change. On Si its +1/0 levels were on average 0.31 eV too low (28%), and its 0/−1 levels 0.13 eV too high (12%). On SiC those of a C adatom over a second-layer C, which may not be the measured centre, were 2.01 eV too high (62%). Against 46 measured levels of main-group defects in bulk crystals, placed in the middle of such stacks' channels, HSE06 gave a value for 43, and was 0.13 eV off on average (7% of the gap). That missed our marks, but beat predicting no change between like cases. Against 24 measured levels of transition metals placed likewise, HSE06 was 0.18 eV off on average (13% of the gap). That passed our check. Against 9 measured levels in insulators, which are less surely assigned, HSE06 gave a value for 7, and was 0.54 eV off on average (8% of the insulator's calculated gap), mostly too low. That missed our marks, but beat predicting no change between like cases. Against 36 measured valence offsets at insulators, HSE06 was 0.73 eV off on average (36% of their size), mostly too low. That missed our marks, but beat predicting no change between like cases. HSE06's isotropic hyperfine couplings were a median of 22% from 9 measured ones. That missed our marks, but beat predicting no change between like cases."], "members": [{"member": "0%: a vacancy of Si, 7.2 Å into the Si from interface 1, the upper (001) face of Si under SiO₂ (at Si52, which was bonded to four Si), from the valence edge of Si", "note": "In r²SCAN charge +2 lies 0.14 eV lower, by its relaxation alone, once the defect has moved to a site nearby, which isn't counted here. In r²SCAN charge +1 lies 0.13 eV lower, by its relaxation alone, once the defect has moved to a site nearby, which isn't counted here. In r²SCAN charge 0 lies 0.10 eV lower, by its relaxation alone, once the defect has moved to a site nearby, which isn't counted here. In HSE06's charge −1 a neighbouring Si has moved into the vacant site and left its own, which makes another defect. So a level between such a charge and another joins two different defects.", "HSE06": 3.97, "HISS": 4.22, "r²SCAN": 3.87}, {"member": "48%: a vacancy of Si, 7.2 Å into the Si from interface 1, the upper (001) face of Si under SiO₂ (at Si52, which was bonded to four Si), from the valence edge of Si", "note": "In r²SCAN charge +2 lies 0.14 eV lower, by its relaxation alone, once the defect has moved to a site nearby, which isn't counted here. In r²SCAN charge +1 lies 0.12 eV lower, by its relaxation alone, once the defect has moved to a site nearby, which isn't counted here. In r²SCAN charge 0 lies 0.11 eV lower, by its relaxation alone, once the defect has moved to a site nearby, which isn't counted here. In HSE06's charge −1 a neighbouring Si has moved into the vacant site and left its own, which makes another defect. So a level between such a charge and another joins two different defects.", "HSE06": 3.97, "HISS": 4.22, "r²SCAN": 3.87}, {"member": "100%: a vacancy of Si, 7.2 Å into the Si from interface 1, the upper (001) face of Si under SiO₂ (at Si52, which was bonded to four Si), from the valence edge of Si", "note": "In r²SCAN charge +2 lies 0.14 eV lower, by its relaxation alone, once the defect has moved to a site nearby, which isn't counted here. In r²SCAN charge +1 lies 0.13 eV lower, by its relaxation alone, once the defect has moved to a site nearby, which isn't counted here. In r²SCAN charge 0 lies 0.11 eV lower, by its relaxation alone, once the defect has moved to a site nearby, which isn't counted here. In HSE06's charge −1 a neighbouring Si has moved into the vacant site and left its own, which makes another defect. So a level between such a charge and another joins two different defects. A cell of twice the area moves HSE06's energy of charge −2 by +0.15 eV, so the values aren't converged to better than that.", "HSE06": 3.97, "HISS": 4.22, "r²SCAN": 3.87}], "agreement": {"margin": 0.05, "all methods": {"on_each_member's_sign": {"agree": 3, "disagree": 0}, "on_each_pair's_order": {"agree": 0, "disagree": 0, "too_close_to_tell": 3}}, "HISS against HSE06": {"on_each_member's_sign": {"agree": 3, "disagree": 0}, "on_each_pair's_order": {"agree": 0, "disagree": 0, "too_close_to_tell": 3}, "mean_difference": 0.25, "mean_absolute_difference_as_percent_of_the_mean_size": 6.3, "mean_absolute_difference_in_changes_between_members_as_percent_of_their_mean_size": null}, "r²SCAN against HSE06": {"on_each_member's_sign": {"agree": 3, "disagree": 0}, "on_each_pair's_order": {"agree": 0, "disagree": 0, "too_close_to_tell": 3}, "mean_difference": -0.1, "mean_absolute_difference_as_percent_of_the_mean_size": 2.5, "mean_absolute_difference_in_changes_between_members_as_percent_of_their_mean_size": null}}}, {"quantity": "the formation energy of charge 0, in eV, with atoms exchanged with their elements", "methods_and_checks": ["Plane-wave PAW DFT, with waves that fade out about a cutoff of 510 eV and end at 561, the one k-point (¼, ¼, ¼) and 0.01 eV of Gaussian smearing. The meta-GGA r²SCAN and the screened hybrid HSE06 each relaxed all the atoms, at a fixed lattice. Each cell is a periodic stack of 200 to 350 atoms or so, and a charge's images are corrected for in a model of layered dielectrics. Each charge has the lowest form that a search found near that site with the charge kept at the defect. Where a level lies outside the stack's gap, one of its charges is only metastable, and may lie several eV over a form that gives its carrier to the bands. A layer's band edges are calculated apart, in the same functional on a k-mesh, and lined up by the potential at its inner atoms. They are the bulk material's, and lack a thin layer's confinement, though a monolayer's are those of the lone sheet. A crystal's have r²SCAN's shift from spin–orbit coupling, which nothing else has, and a glass's lie in the tails of its bands. Against 10 measured levels of dangling bonds at Si and SiC under SiO₂, HSE06 was 0.58 eV off on average (28% of the gap). That failed our check, as it did no better between like cases than predicting no change. On Si its +1/0 levels were on average 0.31 eV too low (28%), and its 0/−1 levels 0.13 eV too high (12%). On SiC those of a C adatom over a second-layer C, which may not be the measured centre, were 2.01 eV too high (62%). Against 46 measured levels of main-group defects in bulk crystals, placed in the middle of such stacks' channels, HSE06 gave a value for 43, and was 0.13 eV off on average (7% of the gap). That missed our marks, but beat predicting no change between like cases. Against 24 measured levels of transition metals placed likewise, HSE06 was 0.18 eV off on average (13% of the gap). That passed our check. Against 9 measured levels in insulators, which are less surely assigned, HSE06 gave a value for 7, and was 0.54 eV off on average (8% of the insulator's calculated gap), mostly too low. That missed our marks, but beat predicting no change between like cases. Against 36 measured valence offsets at insulators, HSE06 was 0.73 eV off on average (36% of their size), mostly too low. That missed our marks, but beat predicting no change between like cases. HSE06's isotropic hyperfine couplings were a median of 22% from 9 measured ones. That missed our marks, but beat predicting no change between like cases."], "members": [{"member": "0%: a vacancy of Si, 7.2 Å into the Si from interface 1, the upper (001) face of Si under SiO₂ (at Si52, which was bonded to four Si), from the valence edge of Si", "note": "In r²SCAN charge +2 lies 0.14 eV lower, by its relaxation alone, once the defect has moved to a site nearby, which isn't counted here. In r²SCAN charge +1 lies 0.13 eV lower, by its relaxation alone, once the defect has moved to a site nearby, which isn't counted here. In r²SCAN charge 0 lies 0.10 eV lower, by its relaxation alone, once the defect has moved to a site nearby, which isn't counted here. In HSE06's charge −1 a neighbouring Si has moved into the vacant site and left its own, which makes another defect. So a level between such a charge and another joins two different defects.", "HSE06": 4.2, "HISS": 4.77, "r²SCAN": 3.96}, {"member": "48%: a vacancy of Si, 7.2 Å into the Si from interface 1, the upper (001) face of Si under SiO₂ (at Si52, which was bonded to four Si), from the valence edge of Si", "note": "In r²SCAN charge +2 lies 0.14 eV lower, by its relaxation alone, once the defect has moved to a site nearby, which isn't counted here. In r²SCAN charge +1 lies 0.12 eV lower, by its relaxation alone, once the defect has moved to a site nearby, which isn't counted here. In r²SCAN charge 0 lies 0.11 eV lower, by its relaxation alone, once the defect has moved to a site nearby, which isn't counted here. In HSE06's charge −1 a neighbouring Si has moved into the vacant site and left its own, which makes another defect. So a level between such a charge and another joins two different defects.", "HSE06": 4.21, "HISS": 4.78, "r²SCAN": 3.96}, {"member": "100%: a vacancy of Si, 7.2 Å into the Si from interface 1, the upper (001) face of Si under SiO₂ (at Si52, which was bonded to four Si), from the valence edge of Si", "note": "In r²SCAN charge +2 lies 0.14 eV lower, by its relaxation alone, once the defect has moved to a site nearby, which isn't counted here. In r²SCAN charge +1 lies 0.13 eV lower, by its relaxation alone, once the defect has moved to a site nearby, which isn't counted here. In r²SCAN charge 0 lies 0.11 eV lower, by its relaxation alone, once the defect has moved to a site nearby, which isn't counted here. In HSE06's charge −1 a neighbouring Si has moved into the vacant site and left its own, which makes another defect. So a level between such a charge and another joins two different defects. A cell of twice the area moves HSE06's energy of charge −2 by +0.15 eV, so the values aren't converged to better than that.", "HSE06": 4.23, "HISS": 4.8, "r²SCAN": 3.96}], "agreement": {"margin": 0.05, "all methods": {"on_each_member's_sign": {"agree": 3, "disagree": 0}, "on_each_pair's_order": {"agree": 0, "disagree": 0, "too_close_to_tell": 3}}, "HISS against HSE06": {"on_each_member's_sign": {"agree": 3, "disagree": 0}, "on_each_pair's_order": {"agree": 0, "disagree": 0, "too_close_to_tell": 3}, "mean_difference": 0.57, "mean_absolute_difference_as_percent_of_the_mean_size": 13.5, "mean_absolute_difference_in_changes_between_members_as_percent_of_their_mean_size": null}, "r²SCAN against HSE06": {"on_each_member's_sign": {"agree": 3, "disagree": 0}, "on_each_pair's_order": {"agree": 0, "disagree": 0, "too_close_to_tell": 3}, "mean_difference": -0.253, "mean_absolute_difference_as_percent_of_the_mean_size": 6.0, "mean_absolute_difference_in_changes_between_members_as_percent_of_their_mean_size": null}}}, {"quantity": "the formation energy of charge −1, in eV, with atoms exchanged with their elements and the Fermi level at the valence edge that each member names", "methods_and_checks": ["Plane-wave PAW DFT, with waves that fade out about a cutoff of 510 eV and end at 561, the one k-point (¼, ¼, ¼) and 0.01 eV of Gaussian smearing. The meta-GGA r²SCAN and the screened hybrid HSE06 each relaxed all the atoms, at a fixed lattice. Each cell is a periodic stack of 200 to 350 atoms or so, and a charge's images are corrected for in a model of layered dielectrics. Each charge has the lowest form that a search found near that site with the charge kept at the defect. Where a level lies outside the stack's gap, one of its charges is only metastable, and may lie several eV over a form that gives its carrier to the bands. A layer's band edges are calculated apart, in the same functional on a k-mesh, and lined up by the potential at its inner atoms. They are the bulk material's, and lack a thin layer's confinement, though a monolayer's are those of the lone sheet. A crystal's have r²SCAN's shift from spin–orbit coupling, which nothing else has, and a glass's lie in the tails of its bands. Against 10 measured levels of dangling bonds at Si and SiC under SiO₂, HSE06 was 0.58 eV off on average (28% of the gap). That failed our check, as it did no better between like cases than predicting no change. On Si its +1/0 levels were on average 0.31 eV too low (28%), and its 0/−1 levels 0.13 eV too high (12%). On SiC those of a C adatom over a second-layer C, which may not be the measured centre, were 2.01 eV too high (62%). Against 46 measured levels of main-group defects in bulk crystals, placed in the middle of such stacks' channels, HSE06 gave a value for 43, and was 0.13 eV off on average (7% of the gap). That missed our marks, but beat predicting no change between like cases. Against 24 measured levels of transition metals placed likewise, HSE06 was 0.18 eV off on average (13% of the gap). That passed our check. Against 9 measured levels in insulators, which are less surely assigned, HSE06 gave a value for 7, and was 0.54 eV off on average (8% of the insulator's calculated gap), mostly too low. That missed our marks, but beat predicting no change between like cases. Against 36 measured valence offsets at insulators, HSE06 was 0.73 eV off on average (36% of their size), mostly too low. That missed our marks, but beat predicting no change between like cases. HSE06's isotropic hyperfine couplings were a median of 22% from 9 measured ones. That missed our marks, but beat predicting no change between like cases."], "members": [{"member": "0%: a vacancy of Si, 7.2 Å into the Si from interface 1, the upper (001) face of Si under SiO₂ (at Si52, which was bonded to four Si), from the valence edge of Si", "note": "In r²SCAN charge +2 lies 0.14 eV lower, by its relaxation alone, once the defect has moved to a site nearby, which isn't counted here. In r²SCAN charge +1 lies 0.13 eV lower, by its relaxation alone, once the defect has moved to a site nearby, which isn't counted here. In r²SCAN charge 0 lies 0.10 eV lower, by its relaxation alone, once the defect has moved to a site nearby, which isn't counted here. In HSE06's charge −1 a neighbouring Si has moved into the vacant site and left its own, which makes another defect. So a level between such a charge and another joins two different defects.", "HSE06": 4.72, "HISS": 5.46, "r²SCAN": 4.32}, {"member": "48%: a vacancy of Si, 7.2 Å into the Si from interface 1, the upper (001) face of Si under SiO₂ (at Si52, which was bonded to four Si), from the valence edge of Si", "note": "In r²SCAN charge +2 lies 0.14 eV lower, by its relaxation alone, once the defect has moved to a site nearby, which isn't counted here. In r²SCAN charge +1 lies 0.12 eV lower, by its relaxation alone, once the defect has moved to a site nearby, which isn't counted here. In r²SCAN charge 0 lies 0.11 eV lower, by its relaxation alone, once the defect has moved to a site nearby, which isn't counted here. In HSE06's charge −1 a neighbouring Si has moved into the vacant site and left its own, which makes another defect. So a level between such a charge and another joins two different defects.", "HSE06": 4.73, "HISS": 5.47, "r²SCAN": 4.32}, {"member": "100%: a vacancy of Si, 7.2 Å into the Si from interface 1, the upper (001) face of Si under SiO₂ (at Si52, which was bonded to four Si), from the valence edge of Si", "note": "In r²SCAN charge +2 lies 0.14 eV lower, by its relaxation alone, once the defect has moved to a site nearby, which isn't counted here. In r²SCAN charge +1 lies 0.13 eV lower, by its relaxation alone, once the defect has moved to a site nearby, which isn't counted here. In r²SCAN charge 0 lies 0.11 eV lower, by its relaxation alone, once the defect has moved to a site nearby, which isn't counted here. In HSE06's charge −1 a neighbouring Si has moved into the vacant site and left its own, which makes another defect. So a level between such a charge and another joins two different defects. A cell of twice the area moves HSE06's energy of charge −2 by +0.15 eV, so the values aren't converged to better than that.", "HSE06": 4.75, "HISS": 5.49, "r²SCAN": 4.32}], "agreement": {"margin": 0.05, "all methods": {"on_each_member's_sign": {"agree": 3, "disagree": 0}, "on_each_pair's_order": {"agree": 0, "disagree": 0, "too_close_to_tell": 3}}, "HISS against HSE06": {"on_each_member's_sign": {"agree": 3, "disagree": 0}, "on_each_pair's_order": {"agree": 0, "disagree": 0, "too_close_to_tell": 3}, "mean_difference": 0.74, "mean_absolute_difference_as_percent_of_the_mean_size": 15.6, "mean_absolute_difference_in_changes_between_members_as_percent_of_their_mean_size": null}, "r²SCAN against HSE06": {"on_each_member's_sign": {"agree": 3, "disagree": 0}, "on_each_pair's_order": {"agree": 0, "disagree": 0, "too_close_to_tell": 3}, "mean_difference": -0.413, "mean_absolute_difference_as_percent_of_the_mean_size": 8.7, "mean_absolute_difference_in_changes_between_members_as_percent_of_their_mean_size": null}}}, {"quantity": "the formation energy of charge −2, in eV, with atoms exchanged with their elements and the Fermi level at the valence edge that each member names", "methods_and_checks": ["Plane-wave PAW DFT, with waves that fade out about a cutoff of 510 eV and end at 561, the one k-point (¼, ¼, ¼) and 0.01 eV of Gaussian smearing. The meta-GGA r²SCAN and the screened hybrid HSE06 each relaxed all the atoms, at a fixed lattice. Each cell is a periodic stack of 200 to 350 atoms or so, and a charge's images are corrected for in a model of layered dielectrics. Each charge has the lowest form that a search found near that site with the charge kept at the defect. Where a level lies outside the stack's gap, one of its charges is only metastable, and may lie several eV over a form that gives its carrier to the bands. A layer's band edges are calculated apart, in the same functional on a k-mesh, and lined up by the potential at its inner atoms. They are the bulk material's, and lack a thin layer's confinement, though a monolayer's are those of the lone sheet. A crystal's have r²SCAN's shift from spin–orbit coupling, which nothing else has, and a glass's lie in the tails of its bands. Against 10 measured levels of dangling bonds at Si and SiC under SiO₂, HSE06 was 0.58 eV off on average (28% of the gap). That failed our check, as it did no better between like cases than predicting no change. On Si its +1/0 levels were on average 0.31 eV too low (28%), and its 0/−1 levels 0.13 eV too high (12%). On SiC those of a C adatom over a second-layer C, which may not be the measured centre, were 2.01 eV too high (62%). Against 46 measured levels of main-group defects in bulk crystals, placed in the middle of such stacks' channels, HSE06 gave a value for 43, and was 0.13 eV off on average (7% of the gap). That missed our marks, but beat predicting no change between like cases. Against 24 measured levels of transition metals placed likewise, HSE06 was 0.18 eV off on average (13% of the gap). That passed our check. Against 9 measured levels in insulators, which are less surely assigned, HSE06 gave a value for 7, and was 0.54 eV off on average (8% of the insulator's calculated gap), mostly too low. That missed our marks, but beat predicting no change between like cases. Against 36 measured valence offsets at insulators, HSE06 was 0.73 eV off on average (36% of their size), mostly too low. That missed our marks, but beat predicting no change between like cases. HSE06's isotropic hyperfine couplings were a median of 22% from 9 measured ones. That missed our marks, but beat predicting no change between like cases."], "members": [{"member": "0%: a vacancy of Si, 7.2 Å into the Si from interface 1, the upper (001) face of Si under SiO₂ (at Si52, which was bonded to four Si), from the valence edge of Si", "note": "In r²SCAN charge +2 lies 0.14 eV lower, by its relaxation alone, once the defect has moved to a site nearby, which isn't counted here. In r²SCAN charge +1 lies 0.13 eV lower, by its relaxation alone, once the defect has moved to a site nearby, which isn't counted here. In r²SCAN charge 0 lies 0.10 eV lower, by its relaxation alone, once the defect has moved to a site nearby, which isn't counted here. In HSE06's charge −1 a neighbouring Si has moved into the vacant site and left its own, which makes another defect. So a level between such a charge and another joins two different defects.", "HSE06": 5.67, "HISS": 6.8, "r²SCAN": 5.04}, {"member": "48%: a vacancy of Si, 7.2 Å into the Si from interface 1, the upper (001) face of Si under SiO₂ (at Si52, which was bonded to four Si), from the valence edge of Si", "note": "In r²SCAN charge +2 lies 0.14 eV lower, by its relaxation alone, once the defect has moved to a site nearby, which isn't counted here. In r²SCAN charge +1 lies 0.12 eV lower, by its relaxation alone, once the defect has moved to a site nearby, which isn't counted here. In r²SCAN charge 0 lies 0.11 eV lower, by its relaxation alone, once the defect has moved to a site nearby, which isn't counted here. In HSE06's charge −1 a neighbouring Si has moved into the vacant site and left its own, which makes another defect. So a level between such a charge and another joins two different defects.", "HSE06": 5.67, "HISS": 6.81, "r²SCAN": 4.89}, {"member": "100%: a vacancy of Si, 7.2 Å into the Si from interface 1, the upper (001) face of Si under SiO₂ (at Si52, which was bonded to four Si), from the valence edge of Si", "note": "In r²SCAN charge +2 lies 0.14 eV lower, by its relaxation alone, once the defect has moved to a site nearby, which isn't counted here. In r²SCAN charge +1 lies 0.13 eV lower, by its relaxation alone, once the defect has moved to a site nearby, which isn't counted here. In r²SCAN charge 0 lies 0.11 eV lower, by its relaxation alone, once the defect has moved to a site nearby, which isn't counted here. In HSE06's charge −1 a neighbouring Si has moved into the vacant site and left its own, which makes another defect. So a level between such a charge and another joins two different defects. A cell of twice the area moves HSE06's energy of charge −2 by +0.15 eV, so the values aren't converged to better than that.", "HSE06": 5.69, "HISS": 6.82, "r²SCAN": 4.88}], "agreement": {"margin": 0.05, "all methods": {"on_each_member's_sign": {"agree": 3, "disagree": 0}, "on_each_pair's_order": {"agree": 0, "disagree": 0, "too_close_to_tell": 3}}, "HISS against HSE06": {"on_each_member's_sign": {"agree": 3, "disagree": 0}, "on_each_pair's_order": {"agree": 0, "disagree": 0, "too_close_to_tell": 3}, "mean_difference": 1.13, "mean_absolute_difference_as_percent_of_the_mean_size": 20.0, "mean_absolute_difference_in_changes_between_members_as_percent_of_their_mean_size": null}, "r²SCAN against HSE06": {"on_each_member's_sign": {"agree": 3, "disagree": 0}, "on_each_pair's_order": {"agree": 0, "disagree": 0, "too_close_to_tell": 3}, "mean_difference": -0.74, "mean_absolute_difference_as_percent_of_the_mean_size": 13.0, "mean_absolute_difference_in_changes_between_members_as_percent_of_their_mean_size": null}}}]}